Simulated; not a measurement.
{"formula": "Sc2TiRh3", "space_group": "P4/mmm", "property": "plasma frequency and Fermi velocity", "method": {"name": "r²SCAN", "program": "The DFT code and BoltzTraP2 26.3.1", "known_error": "In our tests on 28 metals, its plasma frequencies missed the measured ones by 13% in the median and were mostly too high, most of all in the magnets Fe and FeSn, at 1.7 and 2.6 times the measured."}, "notes": ["BoltzTraP2 interpolated the bands from 1265 irreducible k-points. The sums over the Fermi surface are at 300 K, without spin–orbit coupling. The plasma frequency is Drude's, unscreened. All electrons are taken to have one mean free path λ, which isn't calculated. Correlations that make electrons heavier are left out."], "values": {"plasma_frequency_eV": 4.4, "rms_fermi_velocity_1e5_m_per_s": 4.15, "resistivity_times_mean_free_path_1e-16_ohm_m2": 11.4, "lowest_plasma_frequency_eV": 3.72, "highest_plasma_frequency_eV": 5.52, "resistivity_times_mean_free_path_along_best_axis_1e-16_ohm_m2": 7.94, "resistivity_times_mean_free_path_along_worst_axis_1e-16_ohm_m2": 14.7}, "structure": {"cell": {"a": 3.122, "c": 9.85}, "sites": [["Sc", "2g", 0, 0, 0.3319], ["Ti", "1a", 0, 0, 0], ["Rh", "1d", 0.5, 0.5, 0.5], ["Rh", "2h", 0.5, 0.5, 0.1515]], "relaxed_in": "r²SCAN", "starting_structure": "a calculated one from the Alexandria database"}, "ground_state": {"method": "r²SCAN", "program": "dft", "energy_above_hull_meV_per_atom": 18, "magnetic_order": "none"}, "notes_on_the_results": {"notes": ["The plasma frequency is 3.72 eV in the ab plane and 5.52 along c, with a root mean square of 4.40. On their own k-mesh, these sums have 0.69 states per eV and atom at the Fermi level.", "The resistivity times λ is 14.7 × 10⁻¹⁶ Ω m² in the ab plane and 7.94 along c, with a harmonic mean of 11.4."]}, "run_times": {"this_property": ["r²SCAN single point with band energies, 5 runs (6 atoms, 486 k-points): from 12 s (bands at 84 k-points) to 28 s (bands at 320 k-points) on 4 vCPUs (AMD EPYC), summing to 1.7 min.", "r²SCAN single point with band energies, 2 runs (6 atoms, 486 k-points): 12 s (bands at 510 k-points) and 12 s (bands at 1,265 k-points) on 16 vCPUs (AMD EPYC).", "BoltzTraP2, band interpolation and Boltzmann transport, 4 runs (6 atoms): from 5 s (7 bands, 84 irreducible k-points) to 18 s (7 bands, 1,265 irreducible k-points) on 4 vCPUs (AMD EPYC), summing to 37 s.", "Together these used 16 vCPU-minutes."]}}